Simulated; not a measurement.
{"formula": "Sr3AcMn2O8", "space_group": "Amm2", "property": "phonon spectrum", "method": {"name": "harmonic phonons by finite displacements in r²SCAN+U", "program": "The DFT code for the forces and phonopy 4.13 for the interpolation, with our own scripts for the force constants and sums", "known_error": "In our tests on crystals that r²SCAN makes magnetic metals, the highest optical frequency at Γ, without any longitudinal shift, was typically 4% from the measured one and at worst 19% (12 crystals), but it gave a stable ferromagnet (hcp Co) a large imaginary mode in two programs."}, "notes": ["The force constants are from frozen waves at 6 distinct wavevectors, on a superlattice that is at least 11 Å across.", "The electrons are smeared by 0.15 eV, which weakens any anomaly that comes from the Fermi surface.", "The sums over the modes are given whether or not the crystal survives to each temperature, and leave out anharmonicity, thermal expansion, the electrons' part and the spins' part.", "The k-points can move a metal's low modes far: in our tests a denser mesh raised one by half in one metal, and made a large imaginary one real in another.", "An instability that the Fermi surface causes between the calculated wavevectors could be missed, as could a weak one to a uniform strain.", "The Debye temperature is that of a Debye spectrum with the same mean frequency, and can lie far from the usual one, which rests on the sound waves.", "The dispersion's lines are in the reciprocal axes of the conventional cell, and run from Γ up to the wave that doubles the primitive cell. A point with * is interpolated, which is least sure for the lowest branches, and can make a real mode imaginary.", "Wavevectors q are in the reciprocal axes of the conventional cell.", "The vibrations are calculated without spin–orbit coupling, which can shift them with such heavy atoms.", "The remaining notes are on the crystal's structure and ground state.", "r²SCAN+U can choose the wrong magnetic order, or give one to a crystal that really has none."], "caution": "Some of these results are doubtful; see the notes after them.", "values": {"has_imaginary_modes": false, "highest_frequency_cm-1": 571, "optical_frequencies_at_gamma_cm-1": [96, 102, 121, 123, 129, 131, 140, 163, 165, 168, 170, 192, 204, 212, 222, 241, 267, 268, 276, 288, 288, 289, 333, 362, 363, 364, 389, 391, 397, 424, 429, 432, 450, 456, 463, 502, 516, 570, 571], "frequencies_at_zone_boundary_cm-1": {"q = (0, 0, 1)": [65, 65, 92, 94, 112, 120, 122, 127, 142, 144, 162, 164, 167, 170, 172, 192, 212, 222, 241, 250, 251, 276, 289, 300, 300, 332, 361, 364, 364, 392, 397, 424, 428, 432, 438, 450, 456, 462, 500, 568, 570, 571], "q = (1/2, 0, 1)": [74, 89, 98, 117, 118, 121, 124, 126, 148, 158, 161, 172, 187, 190, 191, 200, 201, 202, 225, 234, 281, 286, 287, 293, 343, 357, 360, 361, 377, 380, 388, 388, 399, 401, 416, 419, 432, 445, 467, 471, 511, 518], "q = (1/2, 0, 0)": [76, 84, 85, 99, 110, 118, 124, 126, 129, 141, 170, 170, 187, 190, 196, 197, 228, 229, 248, 257, 268, 271, 281, 292, 343, 358, 361, 362, 379, 379, 382, 385, 385, 388, 405, 427, 430, 444, 461, 463, 500, 516], "q = (0, 1/2, 1/2)": [80, 81, 93, 107, 114, 116, 120, 133, 140, 151, 161, 172, 187, 193, 194, 199, 208, 218, 231, 247, 275, 281, 288, 290, 343, 355, 360, 362, 376, 380, 386, 390, 392, 397, 414, 426, 428, 448, 456, 468, 510, 519], "q = (1/2, 1/2, 1/2)": [82, 85, 104, 107, 114, 120, 126, 129, 156, 158, 168, 174, 176, 190, 192, 195, 234, 242, 275, 279, 283, 293, 323, 331, 336, 340, 340, 345, 372, 382, 388, 394, 430, 433, 450, 456, 493, 498, 513, 528, 556, 565]}, "dispersion_cm-1": {"(ζ, 0, 0)": {"ζ = 0": [0, 0, 0, 96, 102, 121, 123, 129, 131, 140, 163, 165, 168, 170, 192, 204, 212, 222, 241, 267, 268, 276, 287, 288, 289, 333, 362, 363, 364, 389, 391, 397, 424, 429, 432, 450, 456, 463, 502, 516, 570, 571], "ζ = 1/4*": [38, 49, 78, 102, 103, 121, 124, 125, 126, 139, 166, 168, 174, 182, 204, 215, 217, 222, 240, 252, 278, 280, 286, 287, 311, 350, 363, 365, 382, 388, 392, 396, 398, 402, 415, 432, 452, 463, 496, 502, 515, 522], "ζ = 1/2": [76, 84, 85, 99, 110, 118, 124, 126, 129, 141, 170, 170, 187, 190, 196, 197, 228, 229, 248, 257, 268, 271, 281, 292, 343, 358, 361, 362, 379, 379, 382, 385, 385, 388, 405, 427, 430, 444, 461, 463, 500, 516]}, "(0, ζ, 0)": {"ζ = 0": [0, 0, 0, 96, 102, 121, 123, 129, 131, 140, 163, 165, 168, 170, 192, 204, 212, 222, 241, 267, 268, 276, 287, 288, 289, 333, 362, 363, 364, 389, 391, 397, 424, 429, 432, 450, 456, 463, 502, 516, 570, 571], "ζ = 1/2*": [79, 81, 92, 107, 108, 123, 123, 132, 135, 150, 163, 174, 187, 195, 195, 197, 199, 228, 228, 252, 269, 284, 285, 291, 344, 355, 360, 362, 376, 381, 385, 386, 390, 398, 414, 421, 432, 447, 458, 476, 506, 521], "ζ = 1": [65, 65, 92, 94, 112, 120, 122, 127, 142, 144, 162, 164, 167, 170, 172, 192, 212, 222, 241, 250, 251, 276, 289, 300, 300, 332, 361, 364, 364, 392, 397, 424, 428, 432, 438, 450, 456, 462, 500, 568, 570, 571]}, "(0, 0, ζ)": {"ζ = 0": [0, 0, 0, 96, 102, 121, 123, 129, 131, 140, 163, 165, 168, 170, 192, 204, 212, 222, 241, 267, 268, 276, 287, 288, 289, 333, 362, 363, 364, 389, 391, 397, 424, 429, 432, 450, 456, 463, 502, 516, 570, 571], "ζ = 1/2*": [42, 42, 79, 96, 100, 117, 123, 131, 133, 133, 163, 164, 168, 191, 192, 192, 192, 217, 256, 256, 265, 266, 289, 295, 296, 333, 364, 364, 364, 394, 394, 410, 422, 427, 427, 456, 456, 466, 498, 545, 570, 571], "ζ = 1": [65, 65, 92, 94, 112, 120, 122, 127, 142, 144, 162, 164, 167, 170, 172, 192, 212, 222, 241, 250, 251, 276, 289, 300, 300, 332, 361, 364, 364, 392, 397, 424, 428, 432, 438, 450, 456, 462, 500, 568, 570, 571]}}, "density_of_states": {"bin_width_cm-1": 40, "percent_of_modes": [0, 3, 11, 11, 12, 7, 8, 7, 5, 13, 9, 7, 5, 3, 0]}, "mean_frequency_cm-1": 284, "mean_frequency_by_element_cm-1": {"Sr": 144, "Mn": 316, "Ac": 108, "O": 350}, "debye_temperature_of_the_mean_frequency_K": 544, "widest_gap_cm-1": 0, "zero_point_energy_meV_per_atom": 52.7, "vibrational_free_energy_meV_per_atom": {"50 K": 53, "100 K": 51, "200 K": 40, "298 K": 20, "600 K": -79, "1000 K": -267}, "vibrational_entropy_J_per_K_mol_atoms": {"50 K": 1.5, "100 K": 5.8, "200 K": 15.2, "298 K": 22.9, "600 K": 38.8, "1000 K": 51.1}, "isochoric_heat_capacity_J_per_K_mol_atoms": {"50 K": 3.5, "100 K": 9.6, "200 K": 17.5, "298 K": 20.9, "600 K": 23.8, "1000 K": 24.5}, "isochoric_specific_heat_at_298_K_J_per_g_K": 0.403, "mean_on_site_force_constant_N_per_m": {"Sr": 119, "Mn": 365, "Ac": 191, "O": 127}, "rms_displacement_along_one_axis_at_298_K_Å": {"Sr": 0.077, "Mn": 0.061, "Ac": 0.068, "O": 0.088}, "rms_displacement_along_one_axis_at_0_K_Å": {"Sr": 0.039, "Mn": 0.035, "Ac": 0.028, "O": 0.059}, "rms_displacement_by_axis_at_298_K_Å": {"Sr": {"a": 0.082, "b": 0.082, "c": 0.066}, "Mn": {"a": 0.061, "b": 0.061, "c": 0.062}, "Ac": {"a": 0.074, "b": 0.072, "c": 0.057}, "O": {"a": 0.091, "b": 0.091, "c": 0.08}}}, "structure": {"cell": {"a": 5.505, "b": 5.51, "c": 12.492}, "sites": [["Sr", "2a", 0, 0, 0], ["Sr", "2a", 0, 0, 0.281], ["Sr", "2b", 0.5, 0, 0.497], ["Mn", "2a", 0, 0, 0.6355], ["Mn", "2b", 0.5, 0, 0.1371], ["Ac", "2b", 0.5, 0, 0.7817], ["O", "2a", 0, 0, 0.4813], ["O", "2a", 0, 0, 0.7977], ["O", "2b", 0.5, 0, 0.2971], ["O", "2b", 0.5, 0, 0.9798], ["O", "8f", 0.2524, 0.2488, 0.6398]], "relaxed_in": "r²SCAN+U (U = 1.7 eV on Mn)", "starting_structure": "a guess, made by putting other elements into another crystal's structure, and relaxing or resizing it with learned potentials"}, "ground_state": {"method": "r²SCAN+U", "program": "dft", "energy_above_hull_meV_per_atom": 0, "magnetic_order": "ferromagnetic", "kind_of_order_is_decided_in_this_method": false}, "notes_on_the_results": {"notes": ["The zone's boundary is listed only where a wave doubles the cell. The softest mode there has 58% of its kinetic energy on Ac, 19% on Sr, 11% on Mn and 11% on O, and moves the atoms mostly along a. Ac moves furthest.", "The spectrum has no gap wider than 6 cm⁻¹.", "It's calculated as a metal, without LO–TO splitting, so if the real crystal has a gap, the top of each band of modes may be too low.", "The forces are those of its calculated ferromagnetic order at 0 K.", "The remaining notes are on the crystal's structure and ground state.", "The magnetic order is undecided, since the lowest states are too close to rank with confidence.", "The crystal comes out as a metal with its U, which suits insulators: a U favours moments, and an order of charges or orbitals that would open a gap can be missed."]}, "run_times": {"this_property": ["r²SCAN+U single point, 113 runs (spin-polarised): from 77 s (14 atoms, 256 k-points) to 9.2 min (28 atoms, 128 k-points) on 16 vCPUs, summing to 8.2 h.", "phonopy, phonon spectrum and thermal properties from given force constants (14 atoms): 2 s on 4 vCPUs (AMD EPYC).", "phonopy, phonon density of states from given force constants (14 atoms): 2 s on 4 vCPUs (AMD EPYC).", "phonopy, phonon dispersion from given force constants (14 atoms): 1 s on 4 vCPUs (AMD EPYC).", "Together these used 132 vCPU-hours."]}}